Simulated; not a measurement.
{"formula": "Pt8In2As", "space_group": "P4/mmm", "property": "shifts of the vibrations at Γ with pressure", "method": {"name": "harmonic modes at Γ, from force constants by perturbation theory in r²SCAN, in cells with 2% less and more volume, with the shape and atoms relaxed", "program": "The DFT code, with our own scripts for the modes and their slopes", "known_error": "In our only test on a metal, Sb, the slope was nearly twice the measured one, while in 14 insulators without moments, half of 62 measured slopes, all under 10 cm⁻¹ per GPa, were met within 0.4."}, "notes": ["A Grüneisen parameter is −d ln ν/d ln V, and a slope is that times the frequency over the bulk modulus, both at zero pressure and 0 K.", "Under 50 cm⁻¹ neither a Grüneisen parameter nor a slope counts as a value, since a small error in the forces can change them much.", "In our tests, two codes' Grüneisen parameters differed by up to 0.15 for lines above 170 cm⁻¹, and mostly by up to 0.4 for those from 90 to 150, and none under 90 was compared. For a line near 90 cm⁻¹ that pressure softens fast, they were −5.9 and −4.4.", "In our tests on 20 non-magnetic metals in r²SCAN, 1.5 times the k-points along each axis changed the highest line's Grüneisen parameter by 3% or less in 18, and by 10 and 14% in the other two.", "The k-points can move a metal's low modes far: in our tests a denser mesh raised one by half in one metal, and made a large imaginary one real in another.", "The values leave out spin–orbit coupling."], "caution": "Some of these results are doubtful; see the notes after them.", "values": {"highest_mode_slope_cm-1_per_GPa": 3.0, "highest_mode_gruneisen_parameter": 2.8, "least_gruneisen_parameter_of_modes_from_50_cm-1": 2.4, "modes": [{"frequency_cm-1": 49, "symmetry": "Eg", "allowed_in": "Raman", "gruneisen_parameter": null, "slope_cm-1_per_GPa": null, "kinetic_energy_and_motion": "Pt 87%"}, {"frequency_cm-1": 55, "symmetry": "Eu", "allowed_in": "infrared", "gruneisen_parameter": 3.0, "slope_cm-1_per_GPa": 0.8, "kinetic_energy_and_motion": "Pt 93%"}, {"frequency_cm-1": 87, "symmetry": "Eg", "allowed_in": "Raman", "gruneisen_parameter": 2.9, "slope_cm-1_per_GPa": 1.2, "kinetic_energy_and_motion": "Pt 88%"}, {"frequency_cm-1": 91, "symmetry": "B2u", "allowed_in": "neither Raman nor infrared", "gruneisen_parameter": 3.0, "slope_cm-1_per_GPa": 1.3, "kinetic_energy_and_motion": "Pt 100%"}, {"frequency_cm-1": 95, "symmetry": "Eu", "allowed_in": "infrared", "gruneisen_parameter": 3.1, "slope_cm-1_per_GPa": 1.4, "kinetic_energy_and_motion": "Pt 93%"}, {"frequency_cm-1": 96, "symmetry": "A1g", "allowed_in": "Raman", "gruneisen_parameter": 3.0, "slope_cm-1_per_GPa": 1.3, "kinetic_energy_and_motion": "Pt 96%"}, {"frequency_cm-1": 99, "symmetry": "B2u", "allowed_in": "neither Raman nor infrared", "gruneisen_parameter": 3.2, "slope_cm-1_per_GPa": 1.5, "kinetic_energy_and_motion": "Pt 100%"}, {"frequency_cm-1": 102, "symmetry": "A2u", "allowed_in": "infrared", "gruneisen_parameter": 2.6, "slope_cm-1_per_GPa": 1.2, "kinetic_energy_and_motion": "Pt 98%"}, {"frequency_cm-1": 104, "symmetry": "B1g", "allowed_in": "Raman", "gruneisen_parameter": 3.1, "slope_cm-1_per_GPa": 1.5, "kinetic_energy_and_motion": "Pt 100%"}, {"frequency_cm-1": 109, "symmetry": "Eu", "allowed_in": "infrared", "gruneisen_parameter": 2.7, "slope_cm-1_per_GPa": 1.4, "kinetic_energy_and_motion": "Pt 58%, In 25%, As 17%"}, {"frequency_cm-1": 116, "symmetry": "A2u", "allowed_in": "infrared", "gruneisen_parameter": 2.8, "slope_cm-1_per_GPa": 1.5, "kinetic_energy_and_motion": "Pt 52%, In 48%"}, {"frequency_cm-1": 122, "symmetry": "A1g", "allowed_in": "Raman", "gruneisen_parameter": 2.7, "slope_cm-1_per_GPa": 1.6, "kinetic_energy_and_motion": "Pt 71%, In 29%"}, {"frequency_cm-1": 133, "symmetry": "Eu", "allowed_in": "infrared", "gruneisen_parameter": 2.6, "slope_cm-1_per_GPa": 1.6, "kinetic_energy_and_motion": "Pt 70%, In 17%"}, {"frequency_cm-1": 138, "symmetry": "Eg", "allowed_in": "Raman", "gruneisen_parameter": 2.8, "slope_cm-1_per_GPa": 1.8, "kinetic_energy_and_motion": "Pt 52%, In 48%"}, {"frequency_cm-1": 166, "symmetry": "A1g", "allowed_in": "Raman", "gruneisen_parameter": 2.4, "slope_cm-1_per_GPa": 1.9, "kinetic_energy_and_motion": "In 67%, Pt 33%"}, {"frequency_cm-1": 168, "symmetry": "Eg", "allowed_in": "Raman", "gruneisen_parameter": 2.6, "slope_cm-1_per_GPa": 2.1, "kinetic_energy_and_motion": "Pt 72%, In 28%"}, {"frequency_cm-1": 172, "symmetry": "Eu", "allowed_in": "infrared", "gruneisen_parameter": 2.7, "slope_cm-1_per_GPa": 2.2, "kinetic_energy_and_motion": "Pt 60%, In 34%"}, {"frequency_cm-1": 174, "symmetry": "A2u", "allowed_in": "infrared", "gruneisen_parameter": 2.6, "slope_cm-1_per_GPa": 2.1, "kinetic_energy_and_motion": "Pt 61%, In 39%"}, {"frequency_cm-1": 205, "symmetry": "Eu", "allowed_in": "infrared", "gruneisen_parameter": 3.13, "slope_cm-1_per_GPa": 3.0, "kinetic_energy_and_motion": "As 56%, Pt 42%; stretches Pt–As"}, {"frequency_cm-1": 225, "symmetry": "A2u", "allowed_in": "infrared", "gruneisen_parameter": 2.8, "slope_cm-1_per_GPa": 3.0, "kinetic_energy_and_motion": "As 94%; stretches Pt–As"}], "bulk_modulus_GPa": 213, "percent_change_of_axes_for_1_percent_of_volume": {"a": 0.33, "c": 0.34}}, "structure": {"cell": {"a": 4.008, "c": 11.182}, "sites": [["Pt", "2e", 0, 0.5, 0.5], ["Pt", "2g", 0, 0, 0.3206], ["Pt", "4i", 0, 0.5, 0.1373], ["In", "2h", 0.5, 0.5, 0.3194], ["As", "1a", 0, 0, 0]], "relaxed_in": "r²SCAN", "starting_structure": "a calculated one from the Materials Project"}, "ground_state": {"method": "r²SCAN", "program": "dft", "energy_above_hull_meV_per_atom": 0, "magnetic_order": "none"}, "notes_on_the_results": {"notes": ["If it's really a metal, free electrons largely hide the infrared lines.", "A separate calculation of its harmonic spectrum, by frozen waves, found no imaginary mode at its own wavevectors."]}, "run_times": {"this_property": ["r²SCAN relaxation in a fixed cell, 5 runs (11 atoms, 486 k-points): from 10 s (1 step) to 17 s (4 steps) on 16 vCPUs (AMD EPYC), summing to 73 s.", "r²SCAN DFPT Γ-point phonons with their ground state, 3 runs (11 atoms, 486 k-points): 23 to 26 min each on 16 vCPUs (AMD EPYC), summing to 74 min.", "Together these used 20 vCPU-hours."]}}